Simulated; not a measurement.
{"formula": "MgZr3O", "space_group": "Cmcm", "property": "electric field gradients and quadrupole couplings", "method": {"name": "r²SCAN", "program": "dft", "known_error": "In our tests on 74 crystals, 83 quadrupole couplings of various elements lay typically 10% from the measured ones, and within 25% four times in five, though small ones can be far off."}, "notes": ["The gradients are for atoms at rest. Vzz is the tensor's principal value of largest size. A coupling is the size of eQVzz/h, for the isotope's tabulated quadrupole moment Q (Stone, IAEA, INDC(NDS)-0833, 2021). A site's number counts its element's sites in the structure's order."], "caution": "Some of these results are doubtful; see the notes after them.", "structure": {"cell": {"a": 3.322, "b": 11.809, "c": 9.435}, "sites": [["Mg", "4c", 0, 0.2521, 0.25], ["Zr", "4c", 0, 0.9759, 0.25], ["Zr", "8f", 0, 0.3755, 0.5249], ["O", "4a", 0, 0, 0]], "relaxed_in": "r²SCAN", "starting_structure": "a calculated one from the Alexandria database"}, "values": {"sites": {"Mg": {"Vzz_1e21_V_per_m2": 2.05, "asymmetry": 0.23, "Vzz_axis": "along a (towards a neighbouring Mg)", "isotope": "25Mg", "quadrupole_coupling_size_MHz": 9.86, "highest_NQR_line_MHz": 2.93}, "Zr1": {"Vzz_1e21_V_per_m2": -12.4, "asymmetry": 0.03, "isotope": "91Zr", "quadrupole_coupling_size_MHz": 52.9, "highest_NQR_line_MHz": 15.9}, "Zr2": {"Vzz_1e21_V_per_m2": 8.57, "asymmetry": 0.3, "isotope": "91Zr", "quadrupole_coupling_size_MHz": 36.5, "highest_NQR_line_MHz": 10.7}, "O": {"Vzz_1e21_V_per_m2": 1.2, "asymmetry": 0.48, "isotope": "17O", "quadrupole_coupling_size_MHz": 0.743, "highest_NQR_line_MHz": 0.214}}}, "ground_state": {"method": "r²SCAN", "program": "dft", "energy_above_hull_meV_per_atom": 85, "magnetic_order": "none"}, "notes_on_the_results": {"notes": ["At Zr1, Zr2 and O, a coarser mesh of k-points may change the gradient by up to a quarter, or by 0.04 × 10²¹ V/m² where it is small."]}, "run_times": {"this_property": ["r²SCAN single point with electric field gradients, 2 runs (10 atoms): 14 s (1,176 k-points) and 15 s (2,240 k-points) on 16 vCPUs (AMD EPYC)."]}}